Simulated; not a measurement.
{"formula": "Sc8CP3Te3", "space_group": "R-3m", "property": "electric field gradients and quadrupole couplings", "method": {"name": "r²SCAN", "program": "dft", "known_error": "In our tests on 74 crystals, 83 quadrupole couplings of various elements lay typically 10% from the measured ones, and within 25% four times in five, though small ones can be far off."}, "notes": ["The gradients are for atoms at rest. Vzz is the tensor's principal value of largest size. A coupling is the size of eQVzz/h, for the isotope's tabulated quadrupole moment Q (Stone, IAEA, INDC(NDS)-0833, 2021). A site's number counts its element's sites in the structure's order.", "Spin–orbit coupling is left out, which can move the gradients at and beside Te. In our tests it moved some heavy elements' by next to nothing, and Bi's in Bi₂Se₃ by over half."], "caution": "Some of these results are doubtful; see the notes after them.", "values": {"sites": {"Sc1": {"Vzz_1e21_V_per_m2": 0.89, "asymmetry": 0.0, "Vzz_axis": "along c", "isotope": "45Sc", "quadrupole_coupling_size_MHz": 4.71, "highest_NQR_line_MHz": 1.01}, "Sc2": {"Vzz_1e21_V_per_m2": 0.91, "asymmetry": 0.48, "Vzz_axis": "at 49° to its shortest bond (to C)", "isotope": "45Sc", "quadrupole_coupling_size_MHz": 4.84, "highest_NQR_line_MHz": 1.01}, "C": {"Vzz_1e21_V_per_m2": 0.15, "asymmetry": 0.0}, "P": {"Vzz_1e21_V_per_m2": -1.18, "asymmetry": 0.53}, "Te": {"Vzz_1e21_V_per_m2": 7.54, "asymmetry": 0.61}}}, "structure": {"cell": {"a": 7.62, "c": 20.055}, "sites": [["Sc", "6c", 0, 0, 0.267], ["Sc", "18h", 0.1483, 0.8517, 0.0622], ["C", "3a", 0, 0, 0], ["P", "9e", 0.5, 0, 0], ["Te", "9d", 0.5, 0, 0.5]], "relaxed_in": "r²SCAN", "starting_structure": "a calculated one from the Alexandria database"}, "ground_state": {"method": "r²SCAN", "program": "dft", "energy_above_hull_meV_per_atom": 90, "magnetic_order": "none"}, "notes_on_the_results": {"notes": ["At C, P and Te, a coarser mesh of k-points may change the gradient by up to a quarter, or by 0.04 × 10²¹ V/m² where it is small."]}, "run_times": {"this_property": ["r²SCAN single point with electric field gradients, 2 runs (15 atoms): 11 s (700 k-points) and 11 s (320 k-points) on 16 vCPUs."]}}